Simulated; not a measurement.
{"material": "amorphous Sc₀.₇Sn₀.₃O₁.₆₅ on Si", "family": "amorphous insulators on silicon, germanium and other cubic channels", "design": {"channel": "Si", "host": "Sc", "guest": "Sn", "share": 0.3, "nitrogen": 0}, "what": "one periodic stack of amorphous Sc₀.₇Sn₀.₃O₁.₆₅ and Si(001), with two interfaces", "formula": "Sc30Sn13O87Si88", "method": "A stack is periodic, with two abrupt interfaces on Si(001), and has no native oxide, interlayer, hydrogen or fixed charge. The insulator has just enough extra anions to take the electrons of the faces' cut bonds. The insulator was melted and quenched between the faces by the learned potential PET-MAD, with every mass set to 25 u, under restraints that keep the channel whole, its back bonds free of anions, the anions apart and the film unpolarised. Then r²SCAN relaxed it for up to about eight steps at one k-point, with the channel's inner planes held, and lined up the two sides by the potentials at their atoms. The insulator's edges are medians over 6 cells of the glass alone, which PET-MAD quenched and r²SCAN relaxed. They are from PBE0 with 1/ε∞ of exact exchange, in one snapshot of PET-MAD's zero-point and 300 K vibrations. The channel's edges are HSE06's at r²SCAN's lattice, with the valence edge raised as spin–orbit coupling raises r²SCAN's. The code is our DFT code, but for the channel's lattice and spin–orbit shift and the glass's ε∞, which are VASP's.", "check_against_measurements": {"summary": "This method failed its check, against internal photoemission from one group on 12 channels and photoemission from seven groups on silicon. Between channels, a change in the insulator's conduction edge over the channel's valence edge was 0.68 eV off (root mean square), where 0.5 was allowed and predicting no change gives 0.70. A change of insulator was 0.69 eV off for electrons, against 0.64, and 0.87 for holes, against 0.92. Without silica, both were about twice as far off as predicting no change. Against internal photoemission, the conduction edges of insulators other than silica lay 0.5 eV too low on silicon, on average, and 0.5 eV too high on germanium. Barriers for holes were 0.7 eV too high on average, and Al₂O₃'s and HfO₂'s on silicon 0.9 to 2.3 eV too high. Nine of the alloy channels weren't compared, SiGe among them. The channel's gap, which the barrier for electrons subtracts, is unchecked, as are the density, the permittivity and the bonds.", "properties": {}}, "caveats": ["The potential feels no long-range field, and it sets where the ions near the interface end up, and so the interface's dipole. Melting eight pairs again in r²SCAN moved their mean barriers by up to 0.7 eV, and the standard errors leave that out.", "A stack has a gap if r²SCAN gives it over 0.3 eV at its one k-point. The others are averaged in, and the mean is unsound if they are the majority.", "By our own rule, a cell is partly crystallised if its cations' strongest Bragg peak is over half a perfect crystal's. Glassy ones have 0.15 to 0.4 of it, and some lie between.", "The hybrid's gaps of these glasses can miss those of real films by about 2 eV either way. Silica's is 9.9 eV against a measured 8.9 (Afanas'ev and Stesmans, 2000)."], "against_photoemission": "This very pair wasn't compared. In the check's Sc₂O₃ on Si, the insulator's conduction edge over the channel's valence edge is 0.33 eV below one group's measured value, and the barrier for holes is 0.51 eV above what follows from that group's gap of the insulator. This design may miss by another amount.", "this_stack": {"electron_barrier_ev": null, "hole_barrier_ev": null, "r2scan_gap_at_one_k_point_ev": 0.048}, "mean_of_all_stacks": {"electron_barrier_ev": null, "hole_barrier_ev": null, "percent_with_a_gap": 30.0}, "partly_crystallised": false, "strongest_bragg_peak_of_the_cations": 0.411, "mean_atom_of_the_channel_faces": {"bonds_to_insulator_anions": 2.0, "bonds_to_insulator_cations": 0.0, "bonds_along_the_face": 0.0, "share_with_under_four_bonds": 0.0}, "largest_force_left_ev_angstrom": 0.783, "quench_ps": 14.4, "structure_from_learned_potential": {"lattice_angstrom": [[10.88, 0.0, 0.0], [0.0, 10.88, 0.0], [0.0, 0.0, 30.964]], "sites_fractional": [["Si", 0.9992, 0.9785, 0.4404], ["Si", 0.2747, 0.283, 0.4338], ["Si", 0.9821, 0.4833, 0.436], ["Si", 0.2863, 0.7511, 0.4495], ["Si", 0.473, 0.9838, 0.4431], ["Si", 0.7812, 0.2678, 0.4464], ["Si", 0.4925, 0.4856, 0.4383], ["Si", 0.7734, 0.7854, 0.45], ["Si", 0.1251, 0.3812, 0.3907], ["Si", 0.3703, 0.1201, 0.395], ["Si", 0.1347, 0.8579, 0.3988], ["Si", 0.3851, 0.6294, 0.395], ["Si", 0.6348, 0.3686, 0.3979], ["Si", 0.8818, 0.1226, 0.3981], ["Si", 0.6261, 0.8795, 0.3999], ["Si", 0.8656, 0.6314, 0.3989], ["Si", 0.9998, 0.2482, 0.3512], ["Si", 0.2449, 0.9944, 0.3524], ["Si", 0.9996, 0.7464, 0.3534], ["Si", 0.2546, 0.5082, 0.3507], ["Si", 0.5027, 0.2472, 0.3531], ["Si", 0.7499, 0.0029, 0.3537], ["Si", 0.5074, 0.7555, 0.3522], ["Si", 0.7492, 0.5014, 0.3529], ["Si", 0.125, 0.125, 0.3074], ["Si", 0.375, 0.375, 0.3074], ["Si", 0.125, 0.625, 0.3074], ["Si", 0.375, 0.875, 0.3074], ["Si", 0.625, 0.125, 0.3074], ["Si", 0.875, 0.375, 0.3074], ["Si", 0.625, 0.625, 0.3074], ["Si", 0.875, 0.875, 0.3074], ["Si", 0.0, 0.0, 0.2635], ["Si", 0.25, 0.25, 0.2635], ["Si", 0.0, 0.5, 0.2635], ["Si", 0.25, 0.75, 0.2635], ["Si", 0.5, 0.0, 0.2635], ["Si", 0.75, 0.25, 0.2635], ["Si", 0.5, 0.5, 0.2635], ["Si", 0.75, 0.75, 0.2635], ["Si", 0.125, 0.375, 0.2196], ["Si", 0.375, 0.125, 0.2196], ["Si", 0.125, 0.875, 0.2196], ["Si", 0.375, 0.625, 0.2196], ["Si", 0.625, 0.375, 0.2196], ["Si", 0.875, 0.125, 0.2196], ["Si", 0.625, 0.875, 0.2196], ["Si", 0.875, 0.625, 0.2196], ["Si", 0.0, 0.25, 0.1757], ["Si", 0.25, 0.0, 0.1757], ["Si", 0.0, 0.75, 0.1757], ["Si", 0.25, 0.5, 0.1757], ["Si", 0.5, 0.25, 0.1757], ["Si", 0.75, 0.0, 0.1757], ["Si", 0.5, 0.75, 0.1757], ["Si", 0.75, 0.5, 0.1757], ["Si", 0.125, 0.125, 0.1318], ["Si", 0.375, 0.375, 0.1318], ["Si", 0.125, 0.625, 0.1318], ["Si", 0.375, 0.875, 0.1318], ["Si", 0.625, 0.125, 0.1318], ["Si", 0.875, 0.375, 0.1318], ["Si", 0.625, 0.625, 0.1318], ["Si", 0.875, 0.875, 0.1318], ["Si", 0.9966, 0.9997, 0.0877], ["Si", 0.2478, 0.2533, 0.0859], ["Si", 0.0001, 0.4959, 0.0865], ["Si", 0.2508, 0.7517, 0.0848], ["Si", 0.4945, 0.0022, 0.0869], ["Si", 0.7505, 0.2521, 0.0859], ["Si", 0.4985, 0.5018, 0.0852], ["Si", 0.75, 0.7521, 0.0881], ["Si", 0.1194, 0.3701, 0.0389], ["Si", 0.3708, 0.1284, 0.041], ["Si", 0.1169, 0.8778, 0.0421], ["Si", 0.3767, 0.6274, 0.0379], ["Si", 0.6264, 0.3783, 0.0405], ["Si", 0.874, 0.1213, 0.0423], ["Si", 0.6242, 0.8774, 0.0448], ["Si", 0.8725, 0.6241, 0.0448], ["Si", 0.0044, 0.2244, 0.9925], ["Si", 0.2184, 0.0247, 0.9983], ["Si", 0.0133, 0.7245, 0.999], ["Si", 0.2276, 0.5176, 0.995], ["Si", 0.5206, 0.232, 0.9969], ["Si", 0.7267, 0.0173, 0.9984], ["Si", 0.5297, 0.7393, 0.9961], ["Si", 0.7344, 0.526, 0.9965], ["O", 0.4992, 0.1804, 0.609], ["O", 0.2673, 0.9913, 0.8704], ["O", 0.1942, 0.0561, 0.6553], ["Sc", 0.0701, 0.6281, 0.8209], ["Sn", 0.115, 0.5978, 0.6368], ["Sc", 0.0931, 0.42, 0.7317], ["Sc", 0.6603, 0.6024, 0.8491], ["O", 0.8522, 0.8004, 0.7015], ["O", 0.7939, 0.4764, 0.8639], ["O", 0.0697, 0.2378, 0.7179], ["Sn", 0.3884, 0.9024, 0.9105], ["Sc", 0.6653, 0.8838, 0.9047], ["O", 0.9253, 0.6022, 0.6475], ["Sc", 0.3584, 0.291, 0.5782], ["O", 0.7493, 0.2291, 0.4953], ["O", 0.5016, 0.8178, 0.8591], ["O", 0.8728, 0.2268, 0.8618], ["Sc", 0.6826, 0.8113, 0.559], ["Sc", 0.6361, 0.3126, 0.61], ["O", 0.0786, 0.0408, 0.4767], ["O", 0.9443, 0.9797, 0.6554], ["O", 0.4309, 0.0924, 0.7089], ["O", 0.2733, 0.1456, 0.5606], ["O", 0.2311, 0.0988, 0.7858], ["O", 0.2811, 0.7523, 0.8984], ["Sc", 0.4168, 0.1275, 0.7724], ["O", 0.4204, 0.283, 0.8061], ["O", 0.0516, 0.9815, 0.833], ["O", 0.2008, 0.7692, 0.819], ["O", 0.4775, 0.28, 0.9504], ["O", 0.7212, 0.7565, 0.4967], ["O", 0.8543, 0.0405, 0.7787], ["Sc", 0.9244, 0.6471, 0.7267], ["O", 0.7346, 0.1725, 0.579], ["Sc", 0.9297, 0.3788, 0.8262], ["Sc", 0.8766, 0.0637, 0.6007], ["O", 0.9267, 0.2678, 0.9516], ["O", 0.5328, 0.4708, 0.6134], ["O", 0.2144, 0.2654, 0.4793], ["Sn", 0.3974, 0.8661, 0.5749], ["O", 0.6282, 0.6292, 0.9861], ["O", 0.2828, 0.4591, 0.7415], ["Sc", 0.2205, 0.9124, 0.7785], ["Sc", 0.4684, 0.2095, 0.8917], ["O", 0.2736, 0.9497, 0.9586], ["Sc", 0.1094, 0.2307, 0.6546], ["O", 0.0432, 0.5526, 0.4759], ["O", 0.0549, 0.3514, 0.5372], ["O", 0.8347, 0.8921, 0.5816], ["Sc", 0.205, 0.4318, 0.8879], ["Sn", 0.7744, 0.9756, 0.713], ["Sc", 0.5822, 0.8957, 0.8041], ["O", 0.0806, 0.4205, 0.6596], ["O", 0.316, 0.4578, 0.5474], ["O", 0.0009, 0.4983, 0.7821], ["O", 0.4077, 0.9307, 0.7765], ["O", 0.7863, 0.2989, 0.782], ["O", 0.2753, 0.2632, 0.8816], ["O", 0.6311, 0.1313, 0.9892], ["O", 0.9675, 0.1269, 0.5519], ["Sn", 0.4027, 0.4589, 0.7941], ["Sn", 0.2989, 0.6358, 0.714], ["O", 0.7096, 0.7304, 0.6204], ["O", 0.6422, 0.2436, 0.8747], ["Sc", 0.1353, 0.8541, 0.8757], ["O", 0.9556, 0.7396, 0.7813], ["O", 0.1063, 0.617, 0.7126], ["O", 0.5123, 0.8111, 0.9502], ["Sn", 0.5733, 0.6289, 0.6406], ["O", 0.8917, 0.4491, 0.7139], ["Sc", 0.1284, 0.1654, 0.5232], ["O", 0.7954, 0.4878, 0.9506], ["Sn", 0.152, 0.5122, 0.5253], ["Sn", 0.3735, 0.1071, 0.6476], ["Sc", 0.1777, 0.1417, 0.8469], ["O", 0.3854, 0.3813, 0.441], ["O", 0.9569, 0.7408, 0.9517], ["O", 0.0672, 0.26, 0.8116], ["O", 0.255, 0.6685, 0.4904], ["O", 0.5145, 0.0334, 0.904], ["O", 0.5795, 0.4745, 0.7652], ["Sc", 0.0326, 0.127, 0.7673], ["Sn", 0.8844, 0.4154, 0.6474], ["O", 0.0912, 0.605, 0.5741], ["Sn", 0.7391, 0.1486, 0.8247], ["O", 0.6776, 0.7172, 0.7994], ["O", 0.2536, 0.5269, 0.8336], ["O", 0.4062, 0.6522, 0.7708], ["O", 0.5326, 0.3219, 0.5473], ["Sc", 0.5933, 0.6652, 0.7444], ["O", 0.5881, 0.085, 0.7955], ["O", 0.487, 0.5446, 0.8471], ["O", 0.5112, 0.6946, 0.5771], ["O", 0.2918, 0.5991, 0.6512], ["O", 0.8865, 0.3757, 0.4524], ["O", 0.1253, 0.6265, 0.9935], ["O", 0.3793, 0.8705, 0.4587], ["O", 0.9431, 0.2448, 0.6262], ["Sc", 0.882, 0.7893, 0.6349], ["O", 0.4282, 0.9292, 0.6423], ["O", 0.7601, 0.9544, 0.9532], ["O", 0.5676, 0.9517, 0.5569], ["O", 0.5298, 0.0703, 0.4792], ["O", 0.7932, 0.4158, 0.5904], ["O", 0.9836, 0.7482, 0.8644], ["O", 0.716, 0.3231, 0.6721], ["Sc", 0.4473, 0.897, 0.7081], ["O", 0.2625, 0.8282, 0.715], ["Sn", 0.1078, 0.914, 0.6801], ["Sc", 0.4898, 0.5149, 0.5459], ["Sc", 0.7884, 0.3242, 0.9087], ["O", 0.8874, 0.8835, 0.4534], ["O", 0.2561, 0.4743, 0.9469], ["Sc", 0.9015, 0.8794, 0.818], ["Sn", 0.7173, 0.3979, 0.731], ["O", 0.116, 0.1255, 0.9804], ["O", 0.6843, 0.5717, 0.6973], ["O", 0.0729, 0.9606, 0.7401], ["O", 0.4767, 0.7039, 0.6903], ["O", 0.287, 0.2721, 0.6395], ["O", 0.7347, 0.7131, 0.8935], ["O", 0.5346, 0.5372, 0.484], ["Sc", 0.5954, 0.1373, 0.5358], ["Sc", 0.3636, 0.6897, 0.8437], ["O", 0.737, 0.9554, 0.8477], ["Sc", 0.8921, 0.6226, 0.9063], ["Sc", 0.8802, 0.2899, 0.5497], ["O", 0.0326, 0.4968, 0.8733], ["O", 0.0812, 0.783, 0.6382], ["O", 0.612, 0.8627, 0.7371]]}, "structure_after_r2scan": {"lattice_angstrom": [[10.88, 0.0, 0.0], [0.0, 10.88, 0.0], [0.0, 0.0, 30.964]], "sites_fractional": [["Si", 0.9978, 0.9764, 0.4418], ["Si", 0.2725, 0.2837, 0.4359], ["Si", 0.9811, 0.4818, 0.4381], ["Si", 0.2863, 0.751, 0.4504], ["Si", 0.4711, 0.9839, 0.4437], ["Si", 0.7798, 0.2673, 0.4471], ["Si", 0.4912, 0.4839, 0.4385], ["Si", 0.7715, 0.7855, 0.4507], ["Si", 0.1238, 0.3817, 0.3917], ["Si", 0.3687, 0.1218, 0.3954], ["Si", 0.1349, 0.858, 0.3985], ["Si", 0.3832, 0.629, 0.3947], ["Si", 0.6343, 0.3675, 0.3974], ["Si", 0.881, 0.1227, 0.3983], ["Si", 0.6255, 0.8802, 0.4], ["Si", 0.8659, 0.6314, 0.3997], ["Si", 0.9999, 0.2483, 0.3518], ["Si", 0.2454, 0.9946, 0.3527], ["Si", 0.9994, 0.7462, 0.3538], ["Si", 0.2532, 0.5066, 0.3512], ["Si", 0.5014, 0.2467, 0.3533], ["Si", 0.7502, 0.0023, 0.354], ["Si", 0.5068, 0.7554, 0.3526], ["Si", 0.7499, 0.5015, 0.3533], ["Si", 0.125, 0.125, 0.3074], ["Si", 0.375, 0.375, 0.3074], ["Si", 0.125, 0.625, 0.3074], ["Si", 0.375, 0.875, 0.3074], ["Si", 0.625, 0.125, 0.3074], ["Si", 0.875, 0.375, 0.3074], ["Si", 0.625, 0.625, 0.3074], ["Si", 0.875, 0.875, 0.3074], ["Si", 0.0, 0.0, 0.2635], ["Si", 0.25, 0.25, 0.2635], ["Si", 0.0, 0.5, 0.2635], ["Si", 0.25, 0.75, 0.2635], ["Si", 0.5, 0.0, 0.2635], ["Si", 0.75, 0.25, 0.2635], ["Si", 0.5, 0.5, 0.2635], ["Si", 0.75, 0.75, 0.2635], ["Si", 0.125, 0.375, 0.2196], ["Si", 0.375, 0.125, 0.2196], ["Si", 0.125, 0.875, 0.2196], ["Si", 0.375, 0.625, 0.2196], ["Si", 0.625, 0.375, 0.2196], ["Si", 0.875, 0.125, 0.2196], ["Si", 0.625, 0.875, 0.2196], ["Si", 0.875, 0.625, 0.2196], ["Si", 0.0, 0.25, 0.1757], ["Si", 0.25, 0.0, 0.1757], ["Si", 0.0, 0.75, 0.1757], ["Si", 0.25, 0.5, 0.1757], ["Si", 0.5, 0.25, 0.1757], ["Si", 0.75, 0.0, 0.1757], ["Si", 0.5, 0.75, 0.1757], ["Si", 0.75, 0.5, 0.1757], ["Si", 0.125, 0.125, 0.1318], ["Si", 0.375, 0.375, 0.1318], ["Si", 0.125, 0.625, 0.1318], ["Si", 0.375, 0.875, 0.1318], ["Si", 0.625, 0.125, 0.1318], ["Si", 0.875, 0.375, 0.1318], ["Si", 0.625, 0.625, 0.1318], ["Si", 0.875, 0.875, 0.1318], ["Si", 0.9972, 0.9994, 0.0881], ["Si", 0.2479, 0.2527, 0.0862], ["Si", 0.9996, 0.4968, 0.0867], ["Si", 0.2508, 0.7508, 0.0854], ["Si", 0.4943, 0.0025, 0.0873], ["Si", 0.7499, 0.2522, 0.0865], ["Si", 0.4989, 0.5013, 0.0855], ["Si", 0.75, 0.7523, 0.0884], ["Si", 0.1179, 0.3687, 0.0403], ["Si", 0.3711, 0.1282, 0.0417], ["Si", 0.1174, 0.8764, 0.0433], ["Si", 0.3762, 0.6261, 0.0391], ["Si", 0.6258, 0.3771, 0.0413], ["Si", 0.8726, 0.1207, 0.044], ["Si", 0.6231, 0.8765, 0.046], ["Si", 0.8724, 0.6256, 0.0452], ["Si", 0.0039, 0.2228, 0.9947], ["Si", 0.2191, 0.0232, 1.0], ["Si", 0.0159, 0.7246, 0.9996], ["Si", 0.227, 0.5148, 0.9969], ["Si", 0.5203, 0.2309, 0.9972], ["Si", 0.7262, 0.0164, 0.0002], ["Si", 0.5286, 0.7375, 0.9979], ["Si", 0.7339, 0.5253, 0.9982], ["O", 0.4986, 0.1801, 0.611], ["O", 0.2609, 0.9834, 0.8718], ["O", 0.1998, 0.0477, 0.6569], ["Sc", 0.0651, 0.6224, 0.8201], ["Sn", 0.1172, 0.592, 0.6399], ["Sc", 0.0919, 0.4099, 0.7318], ["Sc", 0.655, 0.6023, 0.8552], ["O", 0.8539, 0.7995, 0.7015], ["O", 0.7892, 0.4743, 0.8665], ["O", 0.0773, 0.2269, 0.7182], ["Sn", 0.3847, 0.8976, 0.9114], ["Sc", 0.6637, 0.8832, 0.9072], ["O", 0.9226, 0.5946, 0.65], ["Sc", 0.3555, 0.2876, 0.5812], ["O", 0.7457, 0.2273, 0.4958], ["O", 0.4988, 0.8101, 0.8619], ["O", 0.8699, 0.222, 0.8643], ["Sc", 0.6767, 0.8103, 0.5597], ["Sc", 0.6347, 0.3157, 0.6114], ["O", 0.0792, 0.0355, 0.4781], ["O", 0.9493, 0.9777, 0.6548], ["O", 0.434, 0.0842, 0.7114], ["O", 0.2682, 0.1444, 0.5629], ["O", 0.2296, 0.0919, 0.7874], ["O", 0.2773, 0.7472, 0.8995], ["Sc", 0.4149, 0.1219, 0.7749], ["O", 0.4171, 0.2736, 0.8126], ["O", 0.0491, 0.9723, 0.833], ["O", 0.1974, 0.7615, 0.8201], ["O", 0.4779, 0.2777, 0.9505], ["O", 0.7165, 0.7575, 0.4971], ["O", 0.8508, 0.0338, 0.7787], ["Sc", 0.9122, 0.6358, 0.7263], ["O", 0.7315, 0.1725, 0.5802], ["Sc", 0.9272, 0.3736, 0.828], ["Sc", 0.872, 0.0591, 0.6022], ["O", 0.9252, 0.2655, 0.9539], ["O", 0.5293, 0.4751, 0.6117], ["O", 0.2093, 0.2653, 0.4808], ["Sn", 0.3914, 0.8804, 0.5738], ["O", 0.6267, 0.6273, 0.9881], ["O", 0.2828, 0.4508, 0.7436], ["Sc", 0.2189, 0.9052, 0.7798], ["Sc", 0.4641, 0.207, 0.8911], ["O", 0.2748, 0.9474, 0.9605], ["Sc", 0.1097, 0.2204, 0.6548], ["O", 0.0409, 0.5496, 0.4786], ["O", 0.0523, 0.3455, 0.54], ["O", 0.8256, 0.8859, 0.5844], ["Sc", 0.1997, 0.4259, 0.8894], ["Sn", 0.7704, 0.9688, 0.714], ["Sc", 0.5789, 0.8914, 0.8072], ["O", 0.0846, 0.4122, 0.6576], ["O", 0.3128, 0.4513, 0.5481], ["O", 0.9976, 0.489, 0.7825], ["O", 0.407, 0.9256, 0.7785], ["O", 0.7813, 0.2973, 0.7854], ["O", 0.2657, 0.2562, 0.8842], ["O", 0.6305, 0.1296, 0.9907], ["O", 0.9626, 0.1211, 0.5527], ["Sn", 0.4017, 0.4483, 0.7958], ["Sn", 0.2988, 0.6281, 0.7171], ["O", 0.6954, 0.7226, 0.6225], ["O", 0.6407, 0.2382, 0.8765], ["Sc", 0.1298, 0.8459, 0.8769], ["O", 0.9516, 0.7309, 0.7808], ["O", 0.1082, 0.6048, 0.7125], ["O", 0.5106, 0.8108, 0.9523], ["Sn", 0.5374, 0.6423, 0.6347], ["O", 0.9028, 0.4215, 0.7134], ["Sc", 0.1245, 0.1612, 0.5248], ["O", 0.796, 0.4864, 0.9526], ["Sn", 0.1473, 0.5043, 0.5277], ["Sn", 0.3778, 0.102, 0.6504], ["Sc", 0.1724, 0.1351, 0.8481], ["O", 0.3841, 0.3808, 0.4433], ["O", 0.9681, 0.7397, 0.9511], ["O", 0.0605, 0.2501, 0.8126], ["O", 0.2557, 0.6667, 0.4907], ["O", 0.5091, 0.0301, 0.9041], ["O", 0.5631, 0.4595, 0.7601], ["Sc", 0.0324, 0.1187, 0.7673], ["Sn", 0.8859, 0.4077, 0.6479], ["O", 0.0948, 0.5992, 0.5769], ["Sn", 0.7374, 0.1437, 0.8267], ["O", 0.6712, 0.7138, 0.805], ["O", 0.2509, 0.5191, 0.8349], ["O", 0.4032, 0.6476, 0.7732], ["O", 0.5296, 0.3205, 0.5484], ["Sc", 0.5958, 0.6575, 0.7492], ["O", 0.5858, 0.0805, 0.7982], ["O", 0.4854, 0.5366, 0.8478], ["O", 0.4955, 0.701, 0.5736], ["O", 0.2993, 0.6007, 0.653], ["O", 0.8851, 0.3743, 0.4537], ["O", 0.127, 0.6255, 0.9979], ["O", 0.3781, 0.8709, 0.4592], ["O", 0.9391, 0.2367, 0.6276], ["Sc", 0.8759, 0.7799, 0.6361], ["O", 0.4318, 0.9228, 0.643], ["O", 0.7615, 0.9531, 0.9553], ["O", 0.5651, 0.954, 0.558], ["O", 0.5257, 0.0704, 0.4801], ["O", 0.7941, 0.4116, 0.5911], ["O", 0.9778, 0.7406, 0.8637], ["O", 0.7063, 0.3368, 0.6728], ["Sc", 0.4487, 0.8904, 0.7105], ["O", 0.2649, 0.8204, 0.7165], ["Sn", 0.107, 0.908, 0.6806], ["Sc", 0.4854, 0.5072, 0.5439], ["Sc", 0.7844, 0.3209, 0.9105], ["O", 0.8859, 0.883, 0.455], ["O", 0.2514, 0.4723, 0.9484], ["Sc", 0.8981, 0.8704, 0.8179], ["Sn", 0.7224, 0.3948, 0.7339], ["O", 0.1157, 0.1241, 0.9833], ["O", 0.728, 0.5769, 0.7168], ["O", 0.0731, 0.9518, 0.7409], ["O", 0.4861, 0.6926, 0.6936], ["O", 0.2894, 0.2656, 0.6428], ["O", 0.7344, 0.7128, 0.8983], ["O", 0.5377, 0.536, 0.4835], ["Sc", 0.5949, 0.1391, 0.5366], ["Sc", 0.3595, 0.6814, 0.8444], ["O", 0.7358, 0.9519, 0.8494], ["Sc", 0.8926, 0.6186, 0.9075], ["Sc", 0.876, 0.2845, 0.5508], ["O", 0.0281, 0.4915, 0.8739], ["O", 0.078, 0.7744, 0.6403], ["O", 0.6141, 0.8583, 0.7404]]}, "definitions": "The barrier for holes is the channel's valence edge less the insulator's, and that for electrons is the insulator's conduction edge less the channel's. By our own rule, the glass's valence edge passes over one filled level for every 20 anions, which in oxides usually puts it 0.2 to 0.7 eV under the highest, and with nitrogen can put it further. Its conduction edge passes over up to as many empty levels that are spread over fewer than ten atoms.", "notes_on_the_results": {"why_null": "Most of this design's stacks have no gap, so charge can cross their interfaces and pin the line-up. The mean barriers are left null, as are those of each stack with no gap."}, "run_times": ["r²SCAN and HSE06 on the channel's crystal in our DFT code (8 atoms): 26 s on 16 vCPUs (Intel Xeon).", "melt, quench and vibrations of the glass with PET-MAD, 6 runs (106 atoms): 1,028 to 3,098 s each on 4 vCPUs (AMD EPYC, Intel Xeon).", "r²SCAN relaxation of the glass in our DFT code, 6 runs (106 atoms): 94 to 472 s each on 16 vCPUs (AMD EPYC, Intel Xeon).", "levels of the glass in our DFT code, once with HSE06 and twice with dielectric-dependent PBE0, 6 runs (106 atoms): 275 to 382 s each on 16 vCPUs (AMD EPYC).", "melt and quench of the insulator on the channel with PET-MAD, 10 runs (218 atoms): 755 to 2,742 s each on 16 vCPUs (AMD EPYC, Intel Xeon).", "r²SCAN relaxation of the stack in our DFT code, 10 runs (218 atoms): 132 to 396 s each on 16 vCPUs (AMD EPYC, Intel Xeon)."]}